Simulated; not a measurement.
{"formula": "Cs4AgBr2Cl", "space_group": "P2/m", "property": "electric field gradients and quadrupole couplings", "method": {"name": "r²SCAN+rVV10", "program": "dft", "known_error": "In our tests on 74 crystals, 83 quadrupole couplings of various elements lay typically 10% from the measured ones, and within 25% four times in five, though small ones can be far off."}, "notes": ["The gradients are for atoms at rest. Vzz is the tensor's principal value of largest size. A coupling is the size of eQVzz/h, for the isotope's tabulated quadrupole moment Q (Stone, IAEA, INDC(NDS)-0833, 2021). A site's number counts its element's sites in the structure's order.", "The remaining notes are on the crystal's structure and ground state.", "r²SCAN+rVV10 puts Cu's and Ag's filled d levels too high, so such a compound's gap is typically 1 to 2 eV too narrow, and can close."], "values": {"sites": {"Cs1": {"Vzz_1e21_V_per_m2": 0.91, "asymmetry": 0.26, "isotope": "133Cs", "quadrupole_coupling_size_MHz": 0.076, "highest_NQR_line_MHz": 0.016}, "Cs2": {"Vzz_1e21_V_per_m2": -0.78, "asymmetry": 0.35, "isotope": "133Cs", "quadrupole_coupling_size_MHz": 0.065, "highest_NQR_line_MHz": 0.014}, "Ag": {"Vzz_1e21_V_per_m2": 0.44, "asymmetry": 0.43}, "Br1": {"Vzz_1e21_V_per_m2": 0.61, "asymmetry": 0.47, "isotope": "79Br", "quadrupole_coupling_size_MHz": 4.56, "highest_NQR_line_MHz": 2.36}, "Br2": {"Vzz_1e21_V_per_m2": -0.45, "asymmetry": 0.39, "isotope": "79Br", "quadrupole_coupling_size_MHz": 3.33, "highest_NQR_line_MHz": 1.71}, "Cl": {"Vzz_1e21_V_per_m2": -0.21, "asymmetry": 0.14, "Vzz_axis": "at 55° to its shortest bond (to Cs)", "isotope": "35Cl", "quadrupole_coupling_size_MHz": 0.422, "highest_NQR_line_MHz": 0.212}}}, "structure": {"cell": {"a": 8.823, "b": 5.07, "c": 8.828, "beta": 109.22}, "sites": [["Cs", "2m", 0.244, 0, 0.7396], ["Cs", "2n", 0.2513, 0.5, 0.2602], ["Ag", "1a", 0, 0, 0], ["Br", "1e", 0.5, 0.5, 0], ["Br", "1g", 0.5, 0, 0.5], ["Cl", "1f", 0, 0.5, 0.5]], "relaxed_in": "r²SCAN+rVV10", "starting_structure": "a calculated one from the Alexandria database"}, "ground_state": {"method": "r²SCAN+rVV10", "program": "dft", "energy_above_hull_meV_per_atom": 101, "magnetic_order": "none"}, "notes_on_the_results": {"notes": ["By Löwdin's projections, Cl's p orbital along the axis of Vzz holds 1.84 electrons, and the two across it 1.84 each on average. These counts move charge from anions to cations, so they compare only between sites with like neighbours, and to about 0.03 electron. In our tests an imbalance of under 0.2 electron followed the gradient poorly."]}, "run_times": {"this_property": ["r²SCAN+rVV10 single point with electric field gradients (8 atoms, 120 k-points): 37 s on 4 vCPUs (Intel Xeon).", "r²SCAN+rVV10 single point (8 atoms, 120 k-points): 37 s on 4 vCPUs (Intel Xeon).", "Together these used 4.9 vCPU-minutes."]}}